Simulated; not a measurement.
{"formula": "Y2Sc4Al3N3", "space_group": "C2/c", "property": "plasma frequency and Fermi velocity", "method": {"name": "r²SCAN", "program": "The DFT code and BoltzTraP2 26.3.1", "known_error": "In our tests on 28 metals, its plasma frequencies missed the measured ones by 13% in the median and were mostly too high, most of all in the magnets Fe and FeSn, at 1.7 and 2.6 times the measured."}, "notes": ["BoltzTraP2 interpolated the bands from 8408 irreducible k-points. The sums over the Fermi surface are at 300 K, without spin–orbit coupling. The plasma frequency is Drude's, unscreened. All electrons are taken to have one mean free path λ, which isn't calculated. Correlations that make electrons heavier are left out."], "caution": "Some of these results are doubtful; see the notes after them.", "values": {"plasma_frequency_eV": 1.43, "rms_fermi_velocity_1e5_m_per_s": 2.63, "resistivity_times_mean_free_path_1e-16_ohm_m2": 67.7, "lowest_plasma_frequency_eV": 0.92, "highest_plasma_frequency_eV": 1.63, "resistivity_times_mean_free_path_along_best_axis_1e-16_ohm_m2": 52.8, "resistivity_times_mean_free_path_along_worst_axis_1e-16_ohm_m2": 152}, "structure": {"cell": {"a": 9.82, "b": 5.671, "c": 14.864, "beta": 102.97}, "sites": [["Y", "8f", 0.0446, 0.0831, 0.8874], ["Sc", "8f", 0.109, 0.4097, 0.0785], ["Sc", "8f", 0.2271, 0.4188, 0.4215], ["Al", "4e", 0, 0.4308, 0.25], ["Al", "8f", 0.2424, 0.1576, 0.2501], ["N", "4c", 0.25, 0.25, 0], ["N", "8f", 0.0847, 0.2539, 0.5001]], "relaxed_in": "r²SCAN", "starting_structure": "a calculated one from the Open Quantum Materials Database"}, "ground_state": {"method": "r²SCAN", "program": "dft", "energy_above_hull_meV_per_atom": 68, "magnetic_order": "none"}, "notes_on_the_results": {"notes": ["The plasma frequency is 1.63 eV along b, 1.63 along a and 0.92 normal to the ab plane, with a root mean square of 1.43. On their own k-mesh, these sums have 0.19 states per eV and atom at the Fermi level.", "The resistivity times λ is 52.8 × 10⁻¹⁶ Ω m² along b, 53.2 at 2° from a and 152 at 2° from the normal to the ab plane, with a harmonic mean of 67.7.", "In this method it has few carriers, whose number rests on a slight overlap of the bands, so these figures are only rough."]}, "run_times": {"this_property": ["r²SCAN single point with band energies, 22 runs (24 atoms, 120 k-points): from 21 s (bands at 57 k-points) to 1.7 min (bands at 935 k-points) on 16 vCPUs, summing to 26 min.", "BoltzTraP2, band interpolation and Boltzmann transport, 5 runs (24 atoms): from 2 s (11 bands, 164 irreducible k-points) to 41 s (12 bands, 2,913 irreducible k-points) on 4 vCPUs (AMD EPYC), summing to 57 s.", "BoltzTraP2, band interpolation and Boltzmann transport (24 atoms, 12 bands, 8,408 irreducible k-points): 3.3 min on 32 vCPUs (AMD EPYC).", "Together these used 8.8 vCPU-hours."]}}